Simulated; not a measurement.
{"formula": "BaSrInGa", "space_group": "Amm2", "property": "electric field gradients and quadrupole couplings", "method": {"name": "r²SCAN", "program": "dft", "known_error": "In our tests on 74 crystals, 83 quadrupole couplings of various elements lay typically 10% from the measured ones, and within 25% four times in five, though small ones can be far off."}, "notes": ["The gradients are for atoms at rest. Vzz is the tensor's principal value of largest size. A coupling is the size of eQVzz/h, for the isotope's tabulated quadrupole moment Q (Stone, IAEA, INDC(NDS)-0833, 2021).", "Spin–orbit coupling is left out, which can move the gradients at and beside In. In our tests it moved some heavy elements' by next to nothing, and Bi's in Bi₂Se₃ by over half."], "caution": "Some of these results are doubtful; see the notes after them.", "values": {"sites": {"Ba": {"Vzz_1e21_V_per_m2": 3.97, "asymmetry": 0.58, "isotope": "137Ba", "quadrupole_coupling_size_MHz": 22.7, "highest_NQR_line_MHz": 12.0}, "Sr": {"Vzz_1e21_V_per_m2": -1.83, "asymmetry": 0.32, "isotope": "87Sr", "quadrupole_coupling_size_MHz": 13.5, "highest_NQR_line_MHz": 2.24}, "In": {"Vzz_1e21_V_per_m2": 9.24, "asymmetry": 0.07, "isotope": "115In", "quadrupole_coupling_size_MHz": 173, "highest_NQR_line_MHz": 28.7}, "Ga": {"Vzz_1e21_V_per_m2": 6.41, "asymmetry": 0.25, "Vzz_axis": "along b", "isotope": "69Ga", "quadrupole_coupling_size_MHz": 26.5, "highest_NQR_line_MHz": 13.4}}}, "structure": {"cell": {"a": 4.796, "b": 4.598, "c": 13.053}, "sites": [["Ba", "2a", 0, 0, 0], ["Sr", "2b", 0.5, 0, 0.289], ["In", "2b", 0.5, 0, 0.5926], ["Ga", "2a", 0, 0, 0.72]], "relaxed_in": "r²SCAN", "starting_structure": "a calculated one from the Alexandria database"}, "ground_state": {"method": "r²SCAN", "program": "dft", "energy_above_hull_meV_per_atom": 71, "magnetic_order": "none"}, "notes_on_the_results": {"notes": ["By Löwdin's projections, Ga's p orbital along the axis of Vzz holds 0.71 electrons, and the two across it 0.80 each on average. These counts move charge from anions to cations, so they compare only between sites with like neighbours, and to about 0.03 electron. In our tests an imbalance of under 0.2 electron followed the gradient poorly.", "At Ba, Sr and In, a coarser mesh of k-points may change the gradient by up to a quarter, or by 0.04 × 10²¹ V/m² where it is small."]}, "run_times": {"this_property": ["r²SCAN single point with electric field gradients, 2 runs (4 atoms): 17 s (3,000 k-points) and 38 s (7,344 k-points) on 16 vCPUs (AMD EPYC).", "r²SCAN single point (4 atoms, 1,500 k-points): 33 s on 4 vCPUs (AMD EPYC).", "Together these used 17 vCPU-minutes."]}}